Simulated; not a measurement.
{"material": "amorphous SiO₂/largely crystalline HfO₂ with an oxide layer of 50% B and 50% Sc", "family": "dipole layers between amorphous silica and largely crystalline hafnia", "design": {"dopant": "B", "codopant": "Sc", "share": 50}, "added_cations_1e14_per_cm2": {"B": 3.63, "Sc": 3.63}, "method": "Learned potentials made this structure. NEP89 quenched the two films, and PET-MAD relaxed them, and then, with every mass set to 25 u, melted the middle of the stack at 5000 K, held it at 3200 K for 4.5 ps, cooled it to 1400 K in 9 ps and then to 100 K, and relaxed it. r²SCAN at 500 eV (PAW, Γ point, dipole correction) then relaxed it for up to 12 steps, towards 0.12 eV/Å. Atoms tagged 0 stayed where the potentials put them, and those tagged 2 moved as one body. The undoped stacks' and crystalline oxides' values were calculated beforehand in the DFT code, with the same PAW files. A threshold shift is the vacuum step of a blank, which is the same stack with a layer of HfO₂, less this stack's.", "check_against_measurements": "This method missed its check: for six elements, differences between mean shifts were 0.32 V off, where 0.25 was allowed and predicting no change gives 0.44. That supports a large change's direction, and not its size. The other quantities are unchecked. No measured shift was compared for B. Measured with Sc alone, in other stacks: −0.05 V for a whole film of its oxide, with fixed charge taken out (Adachi et al., ECS Transactions 11(4), 157, 2007).", "limits": "There is no silicon channel, gate metal or fixed charge, and the layer was put at the interface by hand. The potentials have no explicit long-range electrostatics. PET-MAD's energies favour large dipoles more than r²SCAN's do, so it probably exaggerates differences between layers. The slab's free faces can set its gap. The melt's height is fixed by an assumed volume for each oxide, which the added thickness mostly repeats.", "note": "This is one small glass. Its step scatters from glass to glass by 0.6 to 1.2 V, depending on the layer, so only the mean of many is a prediction. A state's shares are as the DFT code divides it among the atoms, and another division would give other shares.", "zero_of_the_shifts": "The blank only adds HfO₂ to HfO₂, which should shift nothing, yet its vacuum step lies 0.26 ± 0.05 V from that of the stack with no layer, for an unknown cause. So the zero of these shifts is unsure by about that much, and those from the blank were mostly more negative than the measured ones. This layer's mean shift is negative from the blank and positive from the stack with no layer, so the calculation doesn't show which way it moves a threshold.", "threshold_shift_of_all_cells_V": {"mean": -0.208, "standard_error": 0.075, "cells": 126, "mean_from_the_stack_with_no_layer": 0.061}, "r2SCAN": {"vacuum_step_hafnia_less_silica_eV": -2.326, "slab_gap_eV": 3.418, "highest_filled_state_shares": {"O": 0.95, "Si": 0.03, "Hf": 0.0, "Sc": 0.02, "B": 0.0}, "lowest_empty_state_shares": {"O": 0.41, "Si": 0.0, "Hf": 0.59, "Sc": 0.0, "B": 0.0}, "threshold_shift_V": 0.624, "largest_force_left_eV_per_angstrom": 0.091, "dopants": {"B": {"effective_coordination_number": 2.96, "oxygen_bond_angstrom": 1.374, "share_of_its_oxygens_on_Si": 0.33, "share_of_its_oxygens_on_Hf": 0.58}, "Sc": {"effective_coordination_number": 4.5, "oxygen_bond_angstrom": 2.042, "share_of_its_oxygens_on_Si": 0.41, "share_of_its_oxygens_on_Hf": 0.47}}, "Si_O_Si_bridges": 42, "oxygens_on_one_Si": 12, "O_O_bonds": 0}, "structure_from_the_learned_potentials": {"cell_angstrom": [10.5, 10.5, 28.0], "elements": "O O O O O Si Si Si Si O Si Si O O O O O O O O Si Si O O Si Si O O O O Si O O Si Si O O Si O O Si Si Si Si O Si O O O O O O Si Si O O O Si O O O O O Si O O O O O Si O O Hf O Hf Hf Hf Hf O O O O O O O O O O O Hf O O O O O O O O O O O O O O Hf Hf Hf O O O O O Hf Hf Hf O O O O O Hf Hf Hf Hf Hf Hf O Hf O Hf Hf O O O O O Hf Hf O O Hf O O O O O Sc O O B O O O O O Sc O B Sc O B B Sc O", "tags": "01101001111001001110010101100011110000111111101110000111000000000011100122111121112121122122212112121221121221212121121212212222112211112122211211111111111111111111", "positions_angstrom": [[1.5, 6.109, 8.366], [0.323, 2.371, 10.88], [0.439, 10.218, 11.179], [9.453, 1.032, 5.039], [10.186, 8.029, 12.373], [4.208, 8.184, 6.044], [9.647, 2.476, 5.834], [8.279, 4.75, 12.3], [0.575, 8.601, 11.173], [4.054, 9.403, 10.528], [7.744, 4.938, 9.344], [3.072, 6.487, 8.232], [7.533, 4.379, 7.735], [8.235, 4.158, 10.773], [8.498, 3.562, 5.42], [2.8, 2.696, 7.358], [2.351, 1.515, 9.699], [2.576, 3.768, 14.727], [8.169, 6.38, 12.275], [9.347, 2.106, 7.397], [7.524, 4.675, 6.148], [2.87, 5.053, 15.677], [7.769, 8.031, 7.477], [2.746, 4.023, 10.406], [6.704, 9.218, 7.507], [10.479, 6.704, 8.699], [10.044, 5.82, 14.79], [3.265, 4.152, 5.273], [8.193, 6.123, 5.764], [9.105, 8.671, 5.237], [1.965, 2.667, 10.814], [6.643, 0.406, 13.344], [9.217, 0.628, 9.511], [7.333, 0.049, 11.876], [9.963, 10.041, 5.55], [0.976, 9.902, 5.031], [5.645, 8.907, 6.322], [2.952, 1.328, 8.222], [6.223, 0.414, 10.718], [2.409, 2.354, 12.363], [8.633, 7.852, 12.781], [3.581, 7.914, 10.949], [9.969, 0.994, 10.896], [3.376, 3.09, 13.44], [9.178, 5.814, 9.15], [2.338, 2.895, 5.801], [8.656, 1.006, 11.885], [3.627, 6.784, 9.724], [4.343, 4.148, 12.718], [3.351, 7.867, 7.397], [0.69, 3.065, 5.669], [9.98, 10.101, 7.172], [4.397, 5.188, 5.912], [5.13, 10.268, 9.667], [5.921, 9.102, 8.894], [4.077, 1.849, 14.263], [5.934, 4.643, 5.708], [2.359, 10.478, 5.646], [3.961, 5.355, 7.48], [3.424, 9.337, 5.224], [2.252, 0.192, 7.278], [2.692, 1.472, 5.051], [4.458, 0.77, 8.486], [8.807, 7.499, 6.37], [10.143, 7.243, 7.234], [4.354, 6.725, 5.297], [0.151, 7.922, 9.76], [7.777, 8.991, 11.94], [6.229, 5.298, 9.819], [9.003, 0.622, 7.954], [7.481, 0.161, 7.524], [2.088, 8.14, 11.489], [3.994, 5.062, 22.541], [5.144, 3.311, 22.965], [7.737, 8.608, 18.747], [5.507, 3.266, 17.397], [0.773, 8.519, 18.485], [9.341, 7.192, 15.997], [10.394, 3.321, 22.969], [1.364, 10.293, 19.308], [4.362, 6.445, 18.824], [1.478, 3.469, 19.22], [2.702, 3.319, 22.916], [6.72, 4.914, 17.398], [5.465, 5.062, 21.152], [9.511, 5.427, 17.463], [6.994, 6.733, 19.329], [5.464, 8.564, 21.149], [10.391, 10.32, 22.964], [4.299, 9.672, 16.641], [7.949, 10.318, 22.915], [7.991, 8.568, 20.958], [5.465, 1.565, 21.146], [2.951, 6.327, 14.759], [2.699, 10.316, 22.912], [6.862, 10.353, 19.42], [1.78, 4.979, 16.962], [2.743, 1.571, 20.957], [1.071, 1.729, 17.278], [2.742, 8.569, 20.952], [9.21, 3.105, 18.563], [5.141, 10.314, 22.962], [5.139, 6.812, 22.964], [5.23, 8.951, 13.523], [5.712, 6.678, 17.11], [1.33, 10.32, 21.439], [2.635, 1.562, 18.643], [7.992, 5.066, 20.96], [10.39, 6.817, 22.965], [5.555, 8.574, 18.118], [7.948, 6.821, 22.915], [6.25, 3.407, 15.304], [6.583, 3.315, 21.44], [7.964, 1.463, 18.815], [1.333, 3.321, 21.441], [3.94, 10.497, 18.576], [7.037, 4.236, 13.248], [7.994, 1.57, 20.958], [7.57, 7.6, 16.896], [7.951, 3.318, 22.916], [2.898, 4.997, 18.776], [3.992, 8.564, 22.538], [9.242, 8.567, 22.543], [8.092, 4.957, 18.823], [6.579, 6.814, 21.44], [9.245, 5.067, 22.544], [2.698, 6.819, 22.908], [3.997, 1.564, 22.54], [1.721, 6.878, 19.331], [0.178, 3.666, 17.279], [6.58, 10.316, 21.439], [0.214, 8.569, 21.153], [3.984, 3.253, 18.82], [4.716, 7.875, 15.871], [9.515, 7.731, 18.788], [6.747, 3.277, 19.292], [9.246, 1.57, 22.544], [3.828, 8.356, 19.198], [0.215, 1.573, 21.153], [2.743, 5.064, 20.955], [1.328, 6.818, 21.436], [0.149, 8.68, 16.527], [8.953, 0.917, 15.382], [0.214, 5.068, 21.151], [6.049, 5.778, 14.856], [4.181, 4.938, 16.743], [7.167, 1.506, 15.153], [2.942, 0.164, 15.539], [5.824, 10.383, 15.41], [3.586, 1.373, 15.45], [4.389, 6.933, 11.954], [2.727, 8.509, 17.585], [10.143, 3.546, 15.384], [6.786, 1.703, 17.204], [3.922, 1.945, 16.681], [10.304, 0.266, 16.474], [8.521, 8.048, 14.378], [6.42, 4.504, 14.462], [4.651, 7.043, 13.989], [9.101, 10.41, 18.108], [5.827, 9.977, 14.065], [9.937, 4.508, 14.426], [4.478, 5.043, 10.899], [9.579, 4.196, 13.126]]}, "structure_after_r2SCAN": {"cell_angstrom": [10.5, 10.5, 28.0], "elements": "O O O O O Si Si Si Si O Si Si O O O O O O O O Si Si O O Si Si O O O O Si O O Si Si O O Si O O Si Si Si Si O Si O O O O O O Si Si O O O Si O O O O O Si O O O O O Si O O Hf O Hf Hf Hf Hf O O O O O O O O O O O Hf O O O O O O O O O O O O O O Hf Hf Hf O O O O O Hf Hf Hf O O O O O Hf Hf Hf Hf Hf Hf O Hf O Hf Hf O O O O O Hf Hf O O Hf O O O O O Sc O O B O O O O O Sc O B Sc O B B Sc O", "tags": "01101001111001001110010101100011110000111111101110000111000000000011100122111121112121122122212112121221121221212121121212212222112211112122211211111111111111111111", "positions_angstrom": [[1.5, 6.109, 8.366], [0.313, 2.414, 10.788], [0.489, 10.251, 11.18], [9.453, 1.032, 5.039], [10.18, 8.043, 12.297], [4.208, 8.184, 6.044], [9.647, 2.476, 5.834], [8.309, 4.793, 12.171], [0.615, 8.631, 11.137], [4.06, 9.439, 10.506], [7.752, 4.973, 9.299], [3.072, 6.487, 8.232], [7.533, 4.379, 7.735], [8.224, 4.138, 10.683], [8.498, 3.562, 5.42], [2.8, 2.696, 7.358], [2.362, 1.524, 9.695], [2.612, 3.85, 14.585], [8.131, 6.418, 12.113], [9.347, 2.106, 7.397], [7.524, 4.675, 6.148], [2.879, 5.158, 15.496], [7.769, 8.031, 7.477], [2.737, 4.071, 10.321], [6.704, 9.218, 7.507], [10.494, 6.726, 8.694], [10.121, 5.92, 14.62], [3.265, 4.152, 5.273], [8.193, 6.123, 5.764], [9.105, 8.671, 5.237], [1.952, 2.724, 10.739], [6.638, 0.464, 13.193], [9.241, 0.578, 9.505], [7.365, 0.098, 11.753], [9.963, 10.041, 5.55], [0.976, 9.902, 5.031], [5.645, 8.907, 6.322], [2.952, 1.328, 8.222], [6.257, 0.479, 10.613], [2.368, 2.442, 12.292], [8.611, 7.883, 12.624], [3.601, 7.949, 10.919], [10.009, 1.011, 10.859], [3.4, 3.15, 13.311], [9.186, 5.851, 9.151], [2.338, 2.895, 5.801], [8.691, 1.041, 11.84], [3.621, 6.812, 9.706], [4.417, 4.156, 12.595], [3.351, 7.867, 7.397], [0.69, 3.065, 5.669], [9.98, 10.101, 7.172], [4.397, 5.188, 5.912], [5.141, 10.278, 9.632], [5.917, 9.086, 8.89], [4.074, 1.89, 14.115], [5.934, 4.643, 5.708], [2.359, 10.478, 5.646], [3.961, 5.355, 7.48], [3.424, 9.337, 5.224], [2.252, 0.192, 7.278], [2.692, 1.472, 5.051], [4.458, 0.77, 8.486], [8.807, 7.499, 6.37], [10.143, 7.243, 7.234], [4.354, 6.725, 5.297], [0.193, 7.97, 9.72], [7.776, 9.03, 11.783], [6.25, 5.373, 9.784], [9.003, 0.622, 7.954], [7.481, 0.161, 7.524], [2.116, 8.15, 11.488], [4.015, 5.144, 22.306], [5.165, 3.393, 22.73], [7.773, 8.702, 18.504], [5.5, 3.342, 17.22], [0.811, 8.608, 18.234], [9.37, 7.275, 15.805], [10.415, 3.402, 22.734], [1.381, 10.377, 19.071], [4.384, 6.536, 18.652], [1.475, 3.564, 18.992], [2.723, 3.4, 22.681], [6.732, 4.977, 17.191], [5.485, 5.144, 20.917], [9.518, 5.504, 17.252], [7.015, 6.815, 19.095], [5.484, 8.646, 20.914], [10.411, 10.402, 22.729], [4.295, 9.74, 16.441], [7.969, 10.4, 22.68], [8.011, 8.65, 20.723], [5.486, 1.647, 20.912], [2.963, 6.416, 14.563], [2.72, 10.397, 22.677], [6.885, 10.44, 19.192], [1.776, 5.098, 16.764], [2.764, 1.652, 20.722], [1.052, 1.818, 17.062], [2.762, 8.651, 20.717], [9.204, 3.183, 18.329], [5.162, 10.396, 22.727], [5.16, 6.894, 22.729], [5.146, 9.073, 13.362], [5.744, 6.751, 16.94], [1.35, 10.402, 21.204], [2.637, 1.652, 18.4], [8.013, 5.148, 20.725], [10.411, 6.899, 22.73], [5.583, 8.668, 17.912], [7.968, 6.903, 22.68], [6.168, 3.478, 15.149], [6.603, 3.396, 21.205], [7.977, 1.533, 18.564], [1.353, 3.403, 21.206], [3.954, 10.581, 18.365], [7.134, 4.248, 13.179], [8.015, 1.652, 20.724], [7.586, 7.667, 16.691], [7.972, 3.4, 22.682], [2.908, 5.101, 18.559], [4.012, 8.645, 22.303], [9.263, 8.649, 22.308], [8.103, 5.031, 18.597], [6.599, 6.896, 21.205], [9.266, 5.149, 22.309], [2.718, 6.901, 22.673], [4.018, 1.646, 22.305], [1.712, 6.948, 19.105], [0.195, 3.758, 17.076], [6.601, 10.398, 21.204], [0.234, 8.651, 20.918], [3.976, 3.347, 18.637], [4.731, 7.937, 15.714], [9.544, 7.818, 18.516], [6.751, 3.35, 19.077], [9.266, 1.651, 22.309], [3.875, 8.452, 18.996], [0.236, 1.655, 20.918], [2.764, 5.146, 20.72], [1.348, 6.9, 21.202], [0.181, 8.777, 16.28], [8.938, 1.057, 15.181], [0.234, 5.15, 20.916], [6.061, 5.844, 14.686], [4.175, 5.039, 16.574], [7.142, 1.612, 14.94], [2.894, 0.247, 15.405], [5.802, 10.474, 15.239], [3.552, 1.446, 15.297], [4.467, 6.962, 11.864], [2.755, 8.568, 17.389], [10.207, 3.636, 15.175], [6.775, 1.781, 16.989], [3.881, 2.042, 16.516], [10.334, 0.362, 16.188], [8.454, 8.082, 14.218], [6.42, 4.564, 14.323], [4.685, 7.14, 13.86], [9.114, 10.495, 17.845], [5.786, 10.073, 13.898], [10.017, 4.614, 14.232], [4.499, 5.082, 10.803], [9.672, 4.321, 12.929]]}, "run_times": ["melt and quench of 2 cells with the learned potential PET-MAD, 64 runs (164 atoms): 2,344 to 6,112 s each on 4 vCPUs (AMD EPYC, Intel Xeon).", "r²SCAN relaxation, 128 runs (164 atoms): 100 to 1,274 s each on 16 vCPUs (AMD EPYC, Intel Xeon).", "HSE06 single point, 4 runs (164 atoms): 484 to 896 s each on 16 vCPUs (AMD EPYC, Intel Xeon)."]}